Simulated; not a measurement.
{"formula": "Ta11Ru", "space_group": "Immm", "property": "surface energy and work function", "of": {"face": "(0 1 1)", "termination": "half a plane of Ru, with Ta at 0.49 Å beneath it as cut"}, "method": {"name": "r²SCAN on a slab", "program": "dft", "known_error": "In our r²SCAN tests, work functions were 0.2 eV too low on average and up to 0.7 (37 faces of 16 crystals), and five elements' mean surface energies within 21% of measurement; compounds' are untested."}, "notes": ["The surface stress is rough: in our test on one face of a metal, it went from 0.8 to 1.9 N/m with the mesh and the thickness.", "The cut leaves half of one plane on each side, and a face that ends in a whole plane can have very different values.", "The cut breaks 42.2 Ta–Ta (2.83 to 3.33 Å) and 19.7 Ta–Ru (2.78 to 3.31 Å) bonds per nm², for the two new faces together.", "The slab is bare and stoichiometric. A learned potential (PET-OMat) chose its cut and starting positions, from which r²SCAN relaxed it. A reconstruction may have been missed, and no other thickness was tried.", "The values leave out spin–orbit coupling."], "structure": {"cell": {"a": 4.637, "b": 6.578, "c": 13.833}, "sites": [["Ta", "2a", 0, 0, 0], ["Ta", "4h", 0, 0.2419, 0.5], ["Ta", "4i", 0, 0, 0.3296], ["Ta", "4j", 0.5, 0, 0.1642], ["Ta", "8l", 0, 0.254, 0.1635], ["Ru", "2d", 0.5, 0, 0.5]], "relaxed_in": "r²SCAN", "starting_structure": "a guess, made by putting other elements into another crystal's structure, and relaxing or resizing it with learned potentials", "slab": {"atoms": 48, "thickness_A": 11.9, "surface_cell": {"a": 4.64, "b": 15.32, "gamma": 90.0}}}, "values": {"surface_energy_J_per_m2": 2.95, "work_function_eV": 3.9, "tensile_surface_stress_averaged_over_directions_N_per_m": 2.3, "outer_atoms_move_out_from_slab_middle_A": {"Ru": -0.34}}, "ground_state": {"method": "r²SCAN", "program": "dft", "energy_above_hull_meV_per_atom": 17, "magnetic_order": "none"}, "notes_on_the_results": {"notes": ["Another cut of this face gives 2.97 J/m², as the mean of its two sides."]}, "run_times": {"this_property": ["The learned potential PET-OMat, first guess at the structure, which DFT may not use (12 atoms): 10 s on 4 vCPUs (AMD EPYC).", "The learned potential PET-OMat, screening and relaxations of candidate slabs, 3 runs (at most 112 atoms): from 23 s (1 face) to 2.8 min (15 faces) on 16 vCPUs, summing to 3.9 min.", "r²SCAN relaxation in a fixed cell, 4 runs (cell with vacuum): from 32 s (24 atoms, 48 k-points, 5 steps) to 64 s (48 atoms, 24 k-points, 7 steps) on 16 vCPUs (AMD EPYC), summing to 3.1 min.", "r²SCAN single point, 8 runs: from 24 s (12 atoms, 924 k-points) to 59 s (24 atoms, 84 k-points, cell with vacuum) on 16 vCPUs (AMD EPYC), summing to 5.6 min.", "Together these used 3.4 vCPU-hours.", "These runs were for 4 cuts of its faces together."]}}